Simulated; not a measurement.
{"formula": "Y4CoGa", "space_group": "C2/c", "property": "relaxed structure and formation energy", "method": {"name": "r²SCAN", "program": "dft", "known_error": "On magnetic metals in our tests, it missed measured formation enthalpies by 0.08 eV per atom and volumes by 2% on average. Its competing phases and elements may have used any of our builds. Put on one zero, their energies agreed within 0.13 meV per atom in nine of ten, but about one magnetic run in fifty ended in another state."}, "notes": ["A learned potential took the relaxation's first steps, and DFT finished it. No distortion of lower symmetry was looked for, except any that an order of spins or orbitals brings, so the crystal may be unstable against one.", "The hull is built from a list of measured and predicted phases of these elements, in the same method. Most of those were relaxed by a learned potential and then loosely by DFT, which in a few left the potential's cell as it was.", "In our tests the cohesive energies of 22 transition metals missed by 0.4 eV per atom on average, and a compound carries its elements' errors in proportion.", "The states at the Fermi level are averaged over about 0.1 eV.", "A label such as Y1 counts that element's sites, in the structure's order.", "The formation energy is relative to hcp Y (ferromagnetic in r²SCAN, unlike the real metal; the moments lower that metal by about 40 meV per Y atom), ferromagnetic fcc Co (lower in r²SCAN than its usual form) and α-Ga.", "Our list of phases has no other structure of this formula, so none was compared.", "r²SCAN puts the magnetic metals Cr, Fe and Co too low in energy beside many of their compounds, so one that has been made can seem unstable, most of all where that element is among its competing phases. In our tests, the formation energies of CoSb, Co₂P, Zr₂Co, HfCo₂, FeGe, FeSi and Cr₃Si lay about 0.1 to 0.2 eV per atom above measured ones, but those of Pt's alloys with Cr or Fe (CrPt₃, FePt, FePt₃ and Fe₃Pt) lay about as far below.", "r²SCAN can give a metal moments that are too large, or that the real one lacks, and can choose the wrong order."], "caution": "Some of these results are doubtful; see the notes after them.", "values": {"formation_energy_eV_per_atom": -0.248, "energy_above_hull_meV_per_atom": 69, "cohesive_energy_eV_per_atom": 4.26, "band_gap_eV": 0.0, "states_at_fermi_level_per_eV_per_atom": 0.65, "unenhanced_sommerfeld_coefficient_mJ_per_K2_per_mol_of_atoms": 1.52, "density_g_per_cm3": 5.13, "volume_Å3_per_atom": 26.11, "magnetic_order": "antiferromagnetic", "kind_of_order_is_decided_in_this_method": true, "net_moment_μB_per_formula_unit": 0.0, "dimensions_of_bonding": 3, "is_polar": false, "nearest_neighbours_Å": {"Y–Co": 2.8, "Y–Ga": 3.07}, "neighbours": {"Y1": "2 Co at 2.93 Å, 2 Ga at 3.07 and 3.11 Å and 7 Y at 3.43 to 3.63 Å", "Y2": "2 Co at 2.80 and 2.87 Å, 2 Ga at 3.07 and 3.13 Å and 7 Y at 3.43 to 3.60 Å", "Co": "8 Y (2 at 2.80, 2 at 2.87 and 4 at 2.93 Å) and 2 Co at 3.11 Å", "Ga": "8 Y (4 at 3.07, 2 at 3.11 and 2 at 3.13 Å)"}, "lowest_mixture_of_other_formulas": [{"formula": "Y8CoGa3", "space_group": "P6_3mc", "share_of_atoms": 0.667, "formation_energy_eV_per_atom": -0.436, "structure_is_by_analogy": true}, {"formula": "YCo", "space_group": "R-3m", "share_of_atoms": 0.222, "formation_energy_eV_per_atom": -0.116, "structure_is_from": "the Materials Project"}, {"formula": "Y", "share_of_atoms": 0.111}], "energy_above_that_mixture_meV_per_atom": 69}, "structure": {"cell": {"a": 8.913, "b": 13.146, "c": 6.221, "beta": 120.72}, "sites": [["Y", "8f", 0.1189, 0.1757, 0.0894], ["Y", "8f", 0.211, 0.4347, 0.2997], ["Co", "4e", 0, -0.0009, 0.25], ["Ga", "4e", 0, 0.6321, 0.25]], "relaxed_in": "r²SCAN", "before_relaxation": {"source": "a calculated one from the Alexandria database", "space_group": "C2/c", "cell": {"a": 8.787, "b": 13.33, "c": 6.036, "beta": 119.37}, "sites": [["Y", "8f", 0.1187, 0.1794, 0.0868], ["Y", "8f", 0.2163, 0.4358, 0.3125], ["Co", "4e", 0, 0, 0.25], ["Ga", "4e", 0, 0.6305, 0.25]]}}, "notes_on_the_results": {"notes": ["In its magnetic order, a distortion strains the crystal by up to 2.4% and shifts atoms by up to 0.08 Å, which is averaged out in the structure that is given."]}, "run_times": {"relaxation_and_ground_state": ["The learned potential PET-OMat, first guess at the structure, which DFT may not use (12 atoms): 8 s on 4 vCPUs (Intel Xeon).", "r²SCAN single point (12 atoms, 36 k-points, spin-polarised): 45 s on 4 vCPUs (AMD EPYC).", "r²SCAN single point, 18 runs: from 9 s (12 atoms, 175 k-points, light settings) to 4.1 min (24 atoms, 100 k-points, spin-polarised, light settings) on 16 vCPUs, summing to 22 min.", "r²SCAN relaxation, 2 runs (spin-polarised): 78 s (12 atoms, 147 k-points, 6 steps) and 3.2 min (24 atoms, 72 k-points, 7 steps) on 16 vCPUs (AMD EPYC).", "r²SCAN single point with band energies (24 atoms, 168 k-points, bands at 238 k-points, spin-polarised): 5.2 min on 16 vCPUs (AMD EPYC).", "Together these used 8.5 vCPU-hours."]}}